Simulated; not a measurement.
{"formula": "Sc2Rh5SiB2", "space_group": "P4/mbm", "property": "Seebeck coefficient against doping and temperature", "of": {"carriers": "holes"}, "method": {"name": "Boltzmann equation at a constant relaxation time, on r²SCAN's bands with spin–orbit coupling", "program": "The DFT code and BoltzTraP2 26.3.1", "known_error": "In our tests on six undoped semimetals at 300 K, it had the wrong sign in four, and missed the measured coefficients by 9 to 177 μV/K. In later tests with the DFT code on ScAs and WSi₂, whose bands overlap by over 1 eV, it had the right signs, and missed their small coefficients by up to 7 μV/K. Our only test on a doped crystal whose bands overlap by over 0.1 eV in r²SCAN was Cu₃SbSe₄, which is really a semiconductor, and there it missed measured coefficients by up to 340 μV/K. Our checks add no k-points between the lines that a note describes, so a value can occasionally be off by several times what they show, above all where many bands cross near an edge, as in a supercell."}, "notes": ["Each mass is that of one parabolic band with as many holes and the same conductivity or Seebeck coefficient. Those are of the holes alone, and count the undoped crystal's own among them. The Seebeck mass is null where no such band was found.", "The values without an axis are for grains of all orientations side by side.", "While one sign of carrier conducts, the coefficient depends on how the relaxation time changes with energy, and not on its length. The second set of values has scattering in proportion to the density of states, which in doped crystals missed measurements by more, nearly always falling short, and sometimes had the wrong sign. Among undoped semimetals it had the measured sign in CoSi, NbP, NbAs, TaAs and ScAs, but on r²SCAN's bands not in Fe₂VAl.", "Doping only moves the Fermi level in the static crystal's bands, which is crude at 10²¹ per cm³. Phonon drag and polarons are left out, and whether the crystal can be so doped or so heated isn't calculated."], "caution": "Some of these results are doubtful; see the notes after them.", "structure": {"cell": {"a": 9.106, "c": 3.105}, "sites": [["Sc", "4g", 0.1745, 0.6745, 0], ["Rh", "2c", 0, 0.5, 0.5], ["Rh", "8j", 0.071, 0.2123, 0.5], ["Si", "2a", 0, 0, 0], ["B", "4g", 0.3759, 0.8759, 0]], "relaxed_in": "r²SCAN", "starting_structure": "a calculated one from the Materials Cloud three-dimensional crystals database, as copied in the data set Massive Atomic Diversity"}, "values": {"net_doping_per_cm3": [1e+18, 1e+19, 1e+20, 1e+21], "seebeck_coefficient_microvolt_per_K": {"300 K": [-10, -10, -11, -15], "600 K": [-22, -22, -22, -29], "900 K": [-32, -32, -33, -38]}, "seebeck_coefficient_with_scattering_by_density_of_states_microvolt_per_K": {"300 K": [-6, -6, -7, -14], "600 K": [-12, -12, -13, -24], "900 K": [-19, -19, -20, -31]}, "seebeck_coefficient_by_axis_microvolt_per_K": {"a": {"300 K": [-16, -16, -16, -16], "600 K": [-39, -39, -39, -35], "900 K": [-57, -57, -56, -43]}, "c": {"300 K": [-10, -10, -10, -15], "600 K": [-19, -19, -20, -28], "900 K": [-28, -28, -29, -37]}}, "conductivity_over_relaxation_time_1e18_per_ohm_m_s": {"300 K": [210, 210, 200, 180], "600 K": [200, 200, 200, 180], "900 K": [200, 200, 200, 180]}, "conductivity_over_relaxation_time_by_axis_1e18_per_ohm_m_s": {"a": {"300 K": [36, 36, 35, 31], "600 K": [37, 37, 37, 32], "900 K": [40, 40, 39, 34]}, "c": {"300 K": [540, 540, 540, 490], "600 K": [530, 530, 530, 480], "900 K": [510, 510, 510, 460]}}, "undoped_seebeck_coefficient_microvolt_per_K": {"300 K": -10, "600 K": -22, "900 K": -32}, "undoped_seebeck_coefficient_with_scattering_by_density_of_states_microvolt_per_K": {"300 K": -6, "600 K": -12, "900 K": -19}, "undoped_seebeck_coefficient_by_axis_microvolt_per_K": {"a": {"300 K": -16, "600 K": -39, "900 K": -57}, "c": {"300 K": -10, "600 K": -19, "900 K": -28}}, "undoped_conductivity_over_relaxation_time_1e18_per_ohm_m_s": {"300 K": 210, "600 K": 200, "900 K": 200}, "undoped_conductivity_over_relaxation_time_by_axis_1e18_per_ohm_m_s": {"a": {"300 K": 36, "600 K": 37, "900 K": 40}, "c": {"300 K": 540, "600 K": 530, "900 K": 510}}, "undoped_carriers_of_each_sign_per_cm3": {"300 K": 5.3e+21, "600 K": 5.3e+21, "900 K": 5.4e+21}, "fermi_level_below_the_valence_band_top_eV": {"300 K": [0.89, 0.89, 0.9, 0.96], "600 K": [0.89, 0.89, 0.9, 0.96], "900 K": [0.9, 0.9, 0.9, 0.96]}, "conductivity_mass_in_electron_masses": {"300 K": [4.2, 4.2, 4.3, 4.7], "600 K": [4.2, 4.2, 4.2, 4.6], "900 K": [4.1, 4.1, 4.1, 4.4]}, "seebeck_mass_in_electron_masses": {"300 K": [null, null, null, null], "600 K": [null, null, null, null], "900 K": [null, null, null, null]}, "overlap_of_these_bands_eV": 1.49}, "ground_state": {"method": "r²SCAN", "program": "dft", "energy_above_hull_meV_per_atom": 0, "magnetic_order": "none"}, "notes_on_the_results": {"notes": ["The undoped crystal's own electrons and holes change the coefficient by 10 μV/K or more up to 10²¹ per cm³ at 300 K, up to 10²¹ at 600 K and up to 10²¹ at 900 K, and the second set's often at heavier doping and lower temperature too. Those values, of which some even have their sign reversed, hang on the overlap, and on giving electrons and holes the same relaxation time. r²SCAN can close a real gap. HSE06 gives these bands no gap.", "The bands have an overlap of 1.49 eV, against an overlap of 1.38 eV without spin–orbit coupling. A narrow gap or an overlap can change much with the method, and these results with it.", "Within 0.3 eV of their top, the valence bands have maxima at a point near k = (0.5, 0, 0.22) (4 valleys). Here k is in the reciprocal axes of the conventional cell. Valleys with a barrier of under 15 meV between them count as one. Where two bands cross, the interpolation can make the crossing look like a valley.", "The sums count the calculated bands' states within 1.2 eV of the band edges, with BoltzTraP2's limit on the Fermi function's argument (fd._FD_XMAX) set to 60. For the second set, our script finds the mean squared velocity at each energy in bins of 0.005 meV, on up to eight randomly shifted k-meshes.", "BoltzTraP2 interpolated the bands from 1,441 k-points that symmetry leaves distinct, and misses further points in and around the overlap by about 1 meV. The crystal's lattice planes lie up to 9.1 Å apart, so each k-point near a band edge was put on a line of 12 across the zone, at right angles to those planes. As a check, the sums were repeated with lines of half as many, and on a coarser mesh of the interpolated bands, each time with other random shifts. That changes the given tables of Seebeck coefficients and conductivities by 1% or less, with a coefficient's size taken as at least 86 μV/K and at most 500.", "If the real crystal has a gap, even HSE06 may leave it too narrow or closed, since the structure was relaxed without one, which can move the bonds that set it.", "The undoped values hang on the overlap, and the coefficient above all on the assumption that electrons and holes have the same relaxation time.", "No doping that was calculated gives the coefficient the carriers' own sign, so they have no power factor."]}, "run_times": {"this_property": ["r²SCAN+SOC single point with band energies, 6 runs (20 atoms, 224 k-points): from 41 s (bands at 27 k-points) to 1.7 min (bands at 128 k-points) on 16 vCPUs (AMD EPYC), summing to 8.0 min.", "r²SCAN+SOC single point with band energies, 6 runs (20 atoms, 224 k-points): from 78 s to 5.7 min (both of those: bands at 134 k-points) on 16 vCPUs (Intel Xeon), summing to 16 min.", "BoltzTraP2, band interpolation and Boltzmann transport, 3 runs (20 atoms, 28 bands): from 70 s to 2.6 min (both of those: 1,441 irreducible k-points) on 4 vCPUs (AMD EPYC), summing to 5.0 min.", "BoltzTraP2, band interpolation and search for valleys (20 atoms, 28 bands, 645 irreducible k-points): 12 s on 4 vCPUs (AMD EPYC).", "Together these used 6.8 vCPU-hours."]}}